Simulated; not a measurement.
{"formula": "C11H10N2O5", "space_group": "P-1", "property": "band gap under pressure", "method": {"name": "r²SCAN+rVV10, from cells of slightly less and more volume with the shape and atoms relaxed, at 0 K", "program": "dft", "known_error": "In our tests of r²SCAN on nine mostly stiff crystals without moments, the gap's dE/d ln V was on average 1.0 eV from the measured one and its dE/dP 7 meV per GPa, though a soft crystal's error per GPa can be many times that."}, "notes": ["Its molecules, chains or layers are only weakly bound to one another, so the modulus, and any slope per GPa, is rough.", "The remaining notes are on the crystal's structure and ground state.", "In a crystal of molecules, the gap in r²SCAN+rVV10 was typically 35 to 45% narrower than by G₀W₀ in our tests."], "caution": "Some of these results are doubtful; see the notes after them.", "values": {"gap_slope_with_pressure_meV_per_GPa": -66.3, "gap_slope_with_log_volume_eV": 0.92, "least_direct_gap_slope_with_log_volume_eV": 0.62, "hydrostatic_bulk_modulus_GPa": 13.9}, "structure": {"cell": {"a": 7.165, "b": 7.386, "c": 10.657, "alpha": 88.35, "beta": 73.03, "gamma": 74.08}, "sites": [["C", "2i", 0.01, 0.133, 0.3374], ["C", "2i", 0.0078, 0.3521, 0.6501], ["C", "2i", 0.0726, 0.2032, 0.4322], ["C", "2i", 0.0724, 0.5211, 0.1346], ["C", "2i", 0.0707, 0.7036, 0.4532], ["C", "2i", 0.1966, 0.8429, 0.6402], ["C", "2i", 0.2782, 0.6746, 0.4349], ["C", "2i", 0.3424, 0.7462, 0.5288], ["C", "2i", 0.354, 0.2075, 0.0335], ["C", "2i", 0.3657, 0.4459, 0.9226], ["C", "2i", 0.4984, 0.2419, 0.9012], ["H", "2i", 0.0099, 0.6533, 0.0937], ["H", "2i", 0.0441, 0.5518, 0.8268], ["H", "2i", 0.118, 0.0565, 0.2492], ["H", "2i", 0.2326, 0.1828, 0.4195], ["H", "2i", 0.2636, 0.1132, 0.0256], ["H", "2i", 0.3891, 0.5978, 0.3472], ["H", "2i", 0.3463, 0.7733, 0.0982], ["H", "2i", 0.4233, 0.1733, 0.1128], ["H", "2i", 0.502, 0.7299, 0.5141], ["H", "2i", 0.4953, 0.1671, 0.8156], ["O", "2i", 0.1412, 0.5662, 0.2427], ["O", "2i", 0.1318, 0.006, 0.8371], ["O", "2i", 0.1871, 0.3215, 0.6401], ["O", "2i", 0.3589, 0.5899, 0.8644], ["O", "2i", 0.4411, 0.9228, 0.7096], ["N", "2i", 0.2411, 0.4078, 0.0389], ["N", "2i", 0.2612, 0.9292, 0.7362]], "relaxed_in": "r²SCAN+rVV10", "starting_structure": "a measured one from the Crystallography Open Database"}, "ground_state": {"method": "r²SCAN+rVV10", "program": "dft", "energy_above_hull_meV_per_atom": 362, "band_gap_eV": 2.53, "magnetic_order": "none"}, "notes_on_the_results": {"notes": ["With 2% less and more volume (steps of 0.02 in ln V), and the shape and atoms relaxed, the pressure changes by +0.30 and −0.26 GPa, which is a bulk modulus of 13.9 GPa. Each 1% of volume changes a by 0.41%, b by 0.27% and c by 0.35%, and the angles too.", "The r²SCAN+rVV10 gap changes by −19 meV when squeezed and by +18 meV when stretched, so dE/d ln V is 0.92 eV and dE/dP is −66.3 meV per GPa.", "The least direct gap changes by −13 meV when squeezed and by +11 meV when stretched, so its dE/d ln V is 0.62 eV and its dE/dP is −44.3 meV per GPa.", "A slope of under 1 eV in the volume is within the method's error, so even its sign is unsure.", "The remaining notes are on the crystal's structure and ground state.", "Its volume ends 6% smaller than in the measured structure from which it began. The calculation leaves out thermal and zero-point expansion."]}, "run_times": {"this_property": ["r²SCAN+rVV10 relaxation in a fixed cell, 11 runs (56 atoms, 90 k-points): from 31 s (1 step) to 3.3 min (11 steps) on 16 vCPUs (Intel Xeon), summing to 20 min.", "r²SCAN+rVV10 single point with band energies, 3 runs (56 atoms, 18 k-points): from 15 s (bands at 39 k-points) to 25 s (bands at 55 k-points) on 16 vCPUs (Intel Xeon), summing to 58 s.", "Together these used 5.5 vCPU-hours."]}}